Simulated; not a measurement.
{"formula": "La2Rh4PtB4", "space_group": "Fmmm", "property": "relaxed structure and formation energy", "method": {"name": "r²SCAN", "program": "dft", "known_error": "On alloys and other crystals with few anions or none in our tests, it missed measured formation enthalpies by 0.05 eV per atom and volumes by 1.5% on average. Its competing phases and elements may have used any of our builds. Put on one zero, their energies agreed within 0.13 meV per atom in nine of ten, but about one magnetic run in fifty ended in another state."}, "notes": ["A learned potential took the relaxation's first steps, and DFT finished it. No distortion of lower symmetry was looked for, except any that an order of spins or orbitals brings, so the crystal may be unstable against one.", "The values with spin–orbit coupling rest on a further run, with no atom moved. All the others leave it out.", "The hull is built from a list of measured and predicted phases of these elements, in the same method. Most of those were relaxed by a learned potential and then loosely by DFT, which in a few left the potential's cell as it was.", "In our tests the cohesive energies of 22 transition metals missed by 0.4 eV per atom on average, and a compound carries its elements' errors in proportion.", "The states at the Fermi level are averaged over about 0.1 eV.", "A label such as Rh1 counts that element's sites, in the structure's order.", "The formation energy is relative to double hcp La, fcc Rh, fcc Pt and α-rhombohedral B.", "Our list of phases has no other structure of this formula, so none was compared."], "values": {"formation_energy_eV_per_atom": -0.746, "energy_above_hull_meV_per_atom": 47, "cohesive_energy_eV_per_atom": 6.21, "band_gap_eV": 0.0, "states_at_fermi_level_per_eV_per_atom": 0.42, "unenhanced_sommerfeld_coefficient_mJ_per_K2_per_mol_of_atoms": 1.0, "density_g_per_cm3": 9.67, "volume_Å3_per_atom": 14.48, "magnetic_order": "none", "formation_energy_with_spin_orbit_eV_per_atom": -0.743, "band_gap_with_spin_orbit_eV": 0.0, "states_at_fermi_level_with_spin_orbit_per_eV_per_atom": 0.41, "dimensions_of_bonding": 3, "is_polar": false, "nearest_neighbours_Å": {"Rh–B": 2.13, "Pt–B": 2.22, "La–B": 3.04}, "neighbours": {"La": "8 B (2 at 3.04, 4 at 3.24 and 2 at 3.42 Å), 8 Rh (4 at 3.13 and 4 at 3.33 Å), 2 Pt at 3.22 Å and 3 La (1 at 3.28 and 2 at 3.64 Å)", "Rh1": "4 B at 2.20 Å, 4 Rh (2 at 2.77 and 2 at 2.82 Å), 2 Pt at 2.90 Å and 4 La at 3.33 Å", "Rh2": "4 B at 2.13 Å, 4 Rh (2 at 2.77 and 2 at 2.82 Å) and 4 La at 3.13 Å", "Pt": "4 B at 2.22 Å, 4 Rh at 2.90 Å and 4 La at 3.22 Å", "B": "4 Rh (2 at 2.13 and 2 at 2.20 Å), 1 Pt at 2.22 Å and 3 La (1 at 3.04 and 2 at 3.24 Å)"}, "lowest_mixture_of_other_formulas": [{"formula": "La2Rh9B6", "space_group": "P6/mmm", "share_of_atoms": 0.664, "formation_energy_eV_per_atom": -0.709, "structure_is_from": "the Materials Project"}, {"formula": "La2RhB10", "space_group": "Pbam", "share_of_atoms": 0.154, "formation_energy_eV_per_atom": -0.66, "structure_is_by_analogy": true}, {"formula": "LaPt", "space_group": "Cmcm", "share_of_atoms": 0.138, "formation_energy_eV_per_atom": -1.273, "structure_is_from": "the Materials Project"}, {"formula": "LaPt2B", "space_group": "P6_222", "share_of_atoms": 0.044, "formation_energy_eV_per_atom": -1.006, "structure_is_from": "the Materials Project"}], "energy_above_that_mixture_meV_per_atom": 47}, "structure": {"cell": {"a": 5.545, "b": 10.182, "c": 11.281}, "sites": [["La", "8i", 0, 0, 0.3546], ["Rh", "8e", 0.25, 0.25, 0], ["Rh", "8f", 0.25, 0.25, 0.25], ["Pt", "4a", 0, 0, 0], ["B", "16m", 0, 0.1642, 0.13]], "relaxed_in": "r²SCAN", "before_relaxation": {"source": "a calculated one from the Open Quantum Materials Database", "space_group": "Fmmm", "cell": {"a": 5.569, "b": 10.21, "c": 11.322}, "sites": [["La", "8i", 0, 0, 0.3546], ["Rh", "8e", 0.25, 0.25, 0], ["Rh", "8f", 0.25, 0.25, 0.25], ["Pt", "4a", 0, 0, 0], ["B", "16m", 0, 0.163, 0.1303]]}}, "notes_on_the_results": {"notes": ["No lower state came from starting with parallel spins."]}, "run_times": {"relaxation_and_ground_state": ["The learned potential PET-MAD, first guess at the structure, which DFT may not use (11 atoms): 10 s on 4 vCPUs (AMD EPYC).", "r²SCAN single point, 4 runs (11 atoms): from 9 s (240 k-points, light settings) to 26 s (240 k-points, spin-polarised, light settings) on 4 vCPUs, summing to 61 s.", "r²SCAN single point (11 atoms, 640 k-points): 11 s on 16 vCPUs (AMD EPYC).", "r²SCAN relaxation (11 atoms, 256 k-points, 6 steps): 11 s on 16 vCPUs (AMD EPYC).", "r²SCAN single point with band energies (11 atoms, 7×7×7 k-mesh, bands at 258 k-points): 11 s on 16 vCPUs (AMD EPYC).", "r²SCAN single point with density of states (11 atoms, 162 k-points, 1,296-point k-mesh for the density of states): 13 s on 16 vCPUs (AMD EPYC).", "r²SCAN+SOC single point with density of states (11 atoms, 162 k-points, 1,296-point k-mesh for the density of states): 33 s on 16 vCPUs (AMD EPYC).", "Together these used 26 vCPU-minutes."]}}